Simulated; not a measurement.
{"series": "Core levels after adsorption of HBr on the close-packed faces of bare metals", "what_changes": "the metal", "about": "These values are gathered from the members' own records, and the series may have further members that aren't given here. A pair of members is compared in the methods that have both. The methods disagree on it if two put it in opposite orders, each by more than any stated margin, and it's otherwise too close to tell if one is within that margin. Signs are counted likewise. A percentage is null where the mean size is within the margin. Agreement between methods doesn't show that they're right.", "quantities": [{"quantity": "Br 3d5/2 binding energy from the Fermi level, in eV", "methods_and_checks": ["Plane-wave PAW DFT in VASP 6.6.1, as the difference of total energies with and without a core hole, corrected on a surface for the hole's periodic images. Each functional takes the same structure, which r²SCAN+rVV10 in our DFT code relaxed, mostly from a learned potential's proposal. Each element's binding energies are tied to one measured line, so the functionals' agreement on their size shows little, and it's their changes between members that test them. The runs have a frozen core, and on our test molecules r²SCAN's 2p shifts of Al, Si, P and S were on average 6 to 7% larger than all-electron PySCF's, by up to 0.6 eV, and some metals' were off by as large a share or more. A small shift whose initial- and final-state parts nearly cancel can be off by a larger one. A member with unlike atoms of an element gives the sort that its note names. Unless the quantity names an element, that atom can be of another element from one member to the next, as the one that binds comes first. Outside metals each face has its own zero, its vacuum level, so a change of binding energy between faces includes that of their potentials, and spectra wouldn't show it as it stands. Members can differ in their site and coverage, and their own records have the known errors."], "members": [{"member": "bare Mo(110)", "note": "3d5/2 of Br in HBr, bonded to H, and to 2 Mo of the surface", "r²SCAN": 71.0, "RPBE": 70.97, "PBEsol": 70.96}, {"member": "bare Ru(0001)", "note": "3d5/2 of Br in HBr, bonded to H, and to Ru of the surface", "r²SCAN": 70.64, "RPBE": 70.61, "PBEsol": 70.53}, {"member": "bare Rh(111)", "note": "3d5/2 of Br in HBr, bonded to H, and to Rh of the surface", "r²SCAN": 70.56, "RPBE": 70.52, "PBEsol": 70.43}, {"member": "bare W(110)", "note": "3d5/2 of Br in HBr, bonded to H, and to 2 W of the surface; its sort is unchecked against measurements", "r²SCAN": 71.02, "RPBE": 71.0, "PBEsol": 70.99}, {"member": "bare Ir(111)", "note": "3d5/2 of Br in HBr, bonded to H, and to Ir of the surface", "r²SCAN": 70.47, "RPBE": 70.46, "PBEsol": 70.38}], "agreement": {"margin": 0.1, "all methods": {"on_each_member's_sign": {"agree": 5, "disagree": 0}, "on_each_pair's_order": {"agree": 7, "disagree": 0, "too_close_to_tell": 3}}, "RPBE against r²SCAN": {"on_each_member's_sign": {"agree": 5, "disagree": 0}, "on_each_pair's_order": {"agree": 7, "disagree": 0, "too_close_to_tell": 3}, "mean_difference": -0.026, "mean_absolute_difference_as_percent_of_the_mean_size": 0.0, "mean_absolute_difference_in_changes_between_members_as_percent_of_their_mean_size": 4.5}, "PBEsol against r²SCAN": {"on_each_member's_sign": {"agree": 5, "disagree": 0}, "on_each_pair's_order": {"agree": 7, "disagree": 0, "too_close_to_tell": 3}, "mean_difference": -0.08, "mean_absolute_difference_as_percent_of_the_mean_size": 0.1, "mean_absolute_difference_in_changes_between_members_as_percent_of_their_mean_size": 17.5}}}, {"quantity": "shift from free HBr's Br bonded to H, in eV", "methods_and_checks": ["Plane-wave PAW DFT in VASP 6.6.1, as the difference of total energies with and without a core hole, corrected on a surface for the hole's periodic images. Each functional takes the same structure, which r²SCAN+rVV10 in our DFT code relaxed, mostly from a learned potential's proposal. Each element's binding energies are tied to one measured line, so the functionals' agreement on their size shows little, and it's their changes between members that test them. The runs have a frozen core, and on our test molecules r²SCAN's 2p shifts of Al, Si, P and S were on average 6 to 7% larger than all-electron PySCF's, by up to 0.6 eV, and some metals' were off by as large a share or more. A small shift whose initial- and final-state parts nearly cancel can be off by a larger one. A member with unlike atoms of an element gives the sort that its note names. Unless the quantity names an element, that atom can be of another element from one member to the next, as the one that binds comes first. Outside metals each face has its own zero, its vacuum level, so a change of binding energy between faces includes that of their potentials, and spectra wouldn't show it as it stands. Members can differ in their site and coverage, and their own records have the known errors."], "members": [{"member": "bare Mo(110)", "note": "3d5/2 of Br in HBr, bonded to H, and to 2 Mo of the surface; counted from free HBr's Br bonded to H", "r²SCAN": -1.72, "RPBE": -1.94, "PBEsol": -1.66}, {"member": "bare Ru(0001)", "note": "3d5/2 of Br in HBr, bonded to H, and to Ru of the surface; counted from free HBr's Br bonded to H", "r²SCAN": -1.67, "RPBE": -1.89, "PBEsol": -1.65}, {"member": "bare Rh(111)", "note": "3d5/2 of Br in HBr, bonded to H, and to Rh of the surface; counted from free HBr's Br bonded to H", "r²SCAN": -1.67, "RPBE": -1.87, "PBEsol": -1.64}, {"member": "bare W(110)", "note": "3d5/2 of Br in HBr, bonded to H, and to 2 W of the surface; counted from free HBr's Br bonded to H; its sort is unchecked against measurements", "r²SCAN": -1.42, "RPBE": -1.67, "PBEsol": -1.46}, {"member": "bare Ir(111)", "note": "3d5/2 of Br in HBr, bonded to H, and to Ir of the surface; counted from free HBr's Br bonded to H", "r²SCAN": -1.33, "RPBE": -1.55, "PBEsol": -1.34}], "agreement": {"margin": 0.1, "all methods": {"on_each_member's_sign": {"agree": 5, "disagree": 0}, "on_each_pair's_order": {"agree": 6, "disagree": 0, "too_close_to_tell": 4}}, "RPBE against r²SCAN": {"on_each_member's_sign": {"agree": 5, "disagree": 0}, "on_each_pair's_order": {"agree": 6, "disagree": 0, "too_close_to_tell": 4}, "mean_difference": -0.222, "mean_absolute_difference_as_percent_of_the_mean_size": 14.2, "mean_absolute_difference_in_changes_between_members_as_percent_of_their_mean_size": 9.7}, "PBEsol against r²SCAN": {"on_each_member's_sign": {"agree": 5, "disagree": 0}, "on_each_pair's_order": {"agree": 6, "disagree": 0, "too_close_to_tell": 4}, "mean_difference": 0.012, "mean_absolute_difference_as_percent_of_the_mean_size": 2.0, "mean_absolute_difference_in_changes_between_members_as_percent_of_their_mean_size": 23.3}}}, {"quantity": "shift from the substrate's own line, of a surface atom that the species has changed, in eV", "methods_and_checks": ["Plane-wave PAW DFT in VASP 6.6.1, as the difference of total energies with and without a core hole, corrected on a surface for the hole's periodic images. Each functional takes the same structure, which r²SCAN+rVV10 in our DFT code relaxed, mostly from a learned potential's proposal. Each element's binding energies are tied to one measured line, so the functionals' agreement on their size shows little, and it's their changes between members that test them. The runs have a frozen core, and on our test molecules r²SCAN's 2p shifts of Al, Si, P and S were on average 6 to 7% larger than all-electron PySCF's, by up to 0.6 eV, and some metals' were off by as large a share or more. A small shift whose initial- and final-state parts nearly cancel can be off by a larger one. A member with unlike atoms of an element gives the sort that its note names. Unless the quantity names an element, that atom can be of another element from one member to the next, as the one that binds comes first. Outside metals each face has its own zero, its vacuum level, so a change of binding energy between faces includes that of their potentials, and spectra wouldn't show it as it stands. Members can differ in their site and coverage, and their own records have the known errors."], "members": [{"member": "bare Mo(110)", "note": "3d5/2 of surface Mo bonded to 10 Mo, and to Br of the species", "r²SCAN": -0.17, "RPBE": -0.18, "PBEsol": -0.18}, {"member": "bare Ru(0001)", "note": "3d5/2 of surface Ru bonded to 9 Ru, and to Br of the species", "r²SCAN": -0.29, "RPBE": -0.28, "PBEsol": -0.25}, {"member": "bare Rh(111)", "note": "3d5/2 of surface Rh bonded to 9 Rh, and to Br of the species", "r²SCAN": -0.28, "RPBE": -0.3, "PBEsol": -0.29}, {"member": "bare W(110)", "note": "4f7/2 of surface W bonded to 10 W, and to Br of the species; its sort is unchecked against measurements", "r²SCAN": -0.17, "RPBE": -0.16, "PBEsol": -0.15}, {"member": "bare Ir(111)", "note": "4f7/2 of surface Ir bonded to 9 Ir, and to Br of the species", "r²SCAN": -0.28, "RPBE": -0.29, "PBEsol": -0.27}], "agreement": {"margin": 0.1, "all methods": {"on_each_member's_sign": {"agree": 5, "disagree": 0}, "on_each_pair's_order": {"agree": 3, "disagree": 0, "too_close_to_tell": 7}}, "RPBE against r²SCAN": {"on_each_member's_sign": {"agree": 5, "disagree": 0}, "on_each_pair's_order": {"agree": 5, "disagree": 0, "too_close_to_tell": 5}, "mean_difference": -0.004, "mean_absolute_difference_as_percent_of_the_mean_size": 5.0, "mean_absolute_difference_in_changes_between_members_as_percent_of_their_mean_size": null}, "PBEsol against r²SCAN": {"on_each_member's_sign": {"agree": 5, "disagree": 0}, "on_each_pair's_order": {"agree": 3, "disagree": 0, "too_close_to_tell": 7}, "mean_difference": 0.01, "mean_absolute_difference_as_percent_of_the_mean_size": 7.6, "mean_absolute_difference_in_changes_between_members_as_percent_of_their_mean_size": null}}}]}